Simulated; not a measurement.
{"formula": "VSe2O6", "space_group": "P4cc", "property": "band gap", "method": {"name": "HSE06, without phonons or spin–orbit coupling", "program": "dft", "known_error": "In our tests on seven magnetic oxides of Ti or V, HSE06's gap was 0.9 to 2.2 eV wider than the measured one."}, "notes": ["Excitations within a partly filled d shell can absorb light far below this gap.", "The remaining notes are on the crystal's structure and ground state.", "A real form can lie above another if it is made at high pressure or temperature. DFT can also misrank two forms, as r²SCAN puts rutile above anatase, and hcp Co above bcc.", "r²SCAN+U can choose the wrong magnetic order, or give one to a crystal that really has none.", "A U can give moments to a compound with one d electron that really has none, as it does the metal SrVO₃, and VO₂, whose ions really pair."], "caution": "The crystal's structure or ground state is in some doubt; see the notes after the results.", "structure": {"cell": {"a": 11.269, "c": 7.845}, "sites": [["V", "2a", 0, 0, 0], ["V", "2b", 0.5, 0.5, 0.2477], ["V", "4c", 0, 0.5, 0.074], ["Se", "8d", 0.1021, 0.2406, 0.1716], ["Se", "8d", 0.2825, 0.3679, 0.5679], ["O", "2a", 0, 0, 0.2921], ["O", "2b", 0.5, 0.5, 0.4562], ["O", "4c", 0, 0.5, 0.2789], ["O", "8d", 0.0926, 0.3512, 0.0296], ["O", "8d", 0.1216, 0.1228, 0.5423], ["O", "8d", 0.1446, 0.4049, 0.5211], ["O", "8d", 0.2546, 0.2548, 0.7335], ["O", "8d", 0.3277, 0.4748, 0.7057]], "relaxed_in": "r²SCAN+U (U = 1 eV on V)", "starting_structure": "a calculated one from the Materials Project"}, "values": {"band_gap_eV": 3.36, "gap_type": "direct", "valence_top_at": "X", "conduction_bottom_at": "X", "least_direct_gap_eV": 3.36, "sizes_of_the_largest_moments_within_atomic_spheres_μB": {"V": 0.72, "O": 0.11}}, "ground_state": {"method": "r²SCAN+U", "program": "dft", "energy_above_hull_meV_per_atom": 15, "band_gap_eV": 1.83, "magnetic_order": "ferrimagnetic", "kind_of_order_is_decided_in_this_method": false}, "notes_on_the_results": {"notes": ["Both edges belong to the majority spin.", "The valence bands are as high at M, to within 0.01 eV.", "The remaining notes are on the crystal's structure and ground state.", "The crystal lies 15 meV per atom above another structure of this formula, one built by analogy with a form of MnSe₂O₆, in space group P2_1/c.", "The magnetic order is undecided, since the lowest states are too close to rank with confidence.", "The gap depends on the order: in r²SCAN+U and on the same k-points, another state, with opposed spins and no net moment, has a gap that is 0.20 eV wider."]}, "run_times": {"this_property": ["HSE06 single point with band energies (72 atoms, 8 k-points, bands at 1 k-point, spin-polarised): 2.3 min on 32 vCPUs (AMD EPYC)."]}}